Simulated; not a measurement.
{"formula": "HfNb3C2As2", "space_group": "P3m1", "property": "Bader charges", "method": {"name": "r²SCAN, with Bader's analysis of the density", "program": "our DFT code", "known_error": "In our tests on over 100 crystals, our DFT code's and VASP's mean charges of an element differed by 0.01 e in the median, and by about 0.3 e at most, in perchlorates, where our DFT code's match a calculation with all the electrons."}, "notes": ["Sites are numbered by element in the order of the structure's list, and are given only where an element's atoms differ by 0.05 e or more.", "A Bader charge is not an oxidation state: in a salt it's usually smaller, and in an alloy it also counts how the atoms share the space.", "Our own script averages the atoms' charges, and gives any maximum of the density on a bond between two like atoms of a non-metal or metalloid to those atoms.", "Electrons between the atoms, as in an electride, count as an atom's unless the density has a maximum there.", "The values leave out spin–orbit coupling."], "structure": {"cell": {"a": 3.356, "c": 12.029}, "sites": [["Hf", "1a", 0, 0, 0], ["Nb", "1a", 0, 0, 0.3118], ["Nb", "1b", "1/3", "2/3", 0.4985], ["Nb", "1b", "1/3", "2/3", 0.8038], ["C", "1c", "2/3", "1/3", 0.4057], ["C", "1c", "2/3", "1/3", 0.9006], ["As", "1a", 0, 0, 0.6523], ["As", "1b", "1/3", "2/3", 0.161]], "relaxed_in": "r²SCAN", "starting_structure": "a calculated one from the Open Quantum Materials Database"}, "values": {"mean_charges_e": {"Hf": 1.8, "Nb": 1.5, "C": -1.95, "As": -1.19}, "charges_of_unlike_sites_e": {"C1": -1.87, "C2": -2.04, "As1": -1.13, "As2": -1.25}, "mean_basin_volumes_Å3": {"Hf": 12.3, "Nb": 12.6, "C": 12.6, "As": 21.0}}, "ground_state": {"method": "r²SCAN", "program": "our DFT code", "energy_above_hull_meV_per_atom": 4, "magnetic_order": "none"}, "run_times": {"this_property": ["Our DFT code, r²SCAN single point with Bader charges (8 atoms, 900 k-points): 37 s on 4 vCPUs (AMD EPYC)."]}}